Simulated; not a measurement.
{"property": "capture of carriers at a defect's level", "host": "wurtzite AlN", "formula": "AlN", "space_group": "P6_3mc", "defect": "Ge on a site of Al next to an interstitial H", "symbol": "Ge_Al–H_i", "level": "(0/-1)", "series": ["Capture at the levels of Ge_Al–H_i in wurtzite AlN", "Capture at the (0/-1) level of Ge_Al in wurtzite AlN, alone and with a neighbouring defect", "Capture at the (0/-1) level of H_i in wurtzite AlN, alone and with a neighbouring defect"], "method": "Every value is calculated by DFT, and not measured, in our plane-wave PAW DFT code. Each is under its method's name: the screened hybrid HSE06; DD-r²SCAN, which is r²SCAN with a share of 1/ε∞ = 0.236 of unscreened exact exchange; the middle-range hybrid HISS; or plain r²SCAN, whose gap is too narrow. The cell has 160 sites, on r²SCAN's lattice, with one mean-value k-point and smooth cutoffs centred on 480 eV (HSE06 and HISS) and 510 eV (DD-r²SCAN and r²SCAN). Each charge's start came from a search of many sites, shapes and spins in r²SCAN and HSE06, on an earlier build. HSE06 relaxed those starts. To find two states that a downhill path joins, one charge's structure is then given the other charge and relaxed. Each method relaxed both states at those spins, and followed each along the line through the minima, with closed shells kept unpolarised. Lower electronic states were searched for at both minima's structures, and not at the other points. The points take a looser SCF tolerance than the default, which moved a test's energy by under 0.2 meV. Where the carrier leaves its orbital on the defect, the difference of the two curves is extended as a straight line. Levels have Kumagai and Oba's correction (Phys. Rev. B 89, 195205), and count from that method's own band edges. The ions beyond the cell are added, as a second vibration that a point charge displaces, to the relaxation energies, Huang–Rhys factors, light, barriers and cross-sections. Cross-sections follow Alkauskas, Yan and Van de Walle (Phys. Rev. B 90, 075202), on each method's anharmonic curves. All take HSE06's electron–phonon coupling with the bands within 26 meV of the edge, uncorrected for the cell's charge, and a point charge's Sommerfeld factor at HSE06's harmonic mean mass. That analysis is by our own code. There is no spin–orbit coupling, dispersion term, vibrational entropy or narrowing of the gap by vibrations.", "lab_check": {"result": "This kind missed most of the marks that were set before it was compared with measurements. Only its levels passed. The figures are HSE06's, mostly for Si, Ge and GaN, and no gate oxide or silicon nitride was checked.", "levels": "Passed in HSE06 and DD-r²SCAN, and missed in the other two. 55 of 57 were found, and missed by 0.13 eV on average (10% of the gap), and by up to 0.67. DD-r²SCAN's missed by 0.13, HISS's by 0.18 and r²SCAN's by 0.28. Differences within a host missed by 0.14 eV, which is 90% of their mean size, though those over 0.2 eV had the right sign in 93% of pairs. The only three in oxides (Ga₂O₃ and ZnO) were all about 0.4 eV too shallow (34 to 71% of their depth). HSE06's gaps of GaN and AlN are 8% too narrow, and the other hybrids' 5 to 16% too wide. Oxides' gaps may be further off.", "relaxation_energies": "Missed. 20 were too large by 0.17 eV on average (53% of the measured mean), as an offset and not a factor, and the other hybrids' were larger still. In GaN about 0.07 eV of that comes from how the measured ones are defined. Changes within a host were good to 28%, and those over 0.1 eV had the right sign in 96% of pairs. Ten phonon energies were 37% too low, largely as they leave out the ions beyond the cell.", "light": "Missed. All 16 energies were too low, by 0.45 eV on average (17%; DD-r²SCAN's missed by 12% and HISS's by 11%) and by up to 1.3 in ZnO, though changes over 0.2 eV within a host all had the right sign. Ten widths in GaN were within 11% on average, but their order was unreliable.", "cross_sections": "Missed badly. 30 of 44 got a value. The 16 that release under three times their relaxation energy were off by a median factor of 10, and by up to 10⁵. The other 14 were off by a median factor of about 6,000, and by up to 10¹⁰ or more, nearly all too low, as were all 7 at attractive centres.", "barriers": "Missed. The cross-sections' own had a value for only 11, which missed by 0.02 eV on average, or as much as their size. Of the 16 classical barriers on the curves, 8 were under 0.1 eV, and the rest were 0.12 to 2.3 eV. So a high barrier or a small cross-section here doesn't show that the real capture is slow."}, "known_error": "A random sample, of 69 levels of 25 defects, was repeated in HSE06 in a cell about twice as large, at one k-point. In gaps over 2 eV the levels moved by 0.3% of the gap on average, the relaxation energies by 1.5% of their mean and the barriers by 5% of theirs. In narrower gaps those were 1.3%, 7% and 27%, the last mostly in a few cases. Cross-sections typically moved under twofold, but at worst by over 10⁵ (in Ge). By the later, fuller set of those repeats, about one in nine distances between the minima, and one in seven Huang–Rhys factors, moved by 10% or more. Searching 26 crossings in all coordinates changed their barriers by about 20% of their mean, and lowered 5 by over 0.1 eV. In a small cell, VASP's HSE06 repeated 172 sums of the two relaxation energies to 0.3% of their mean in the wider gaps, and to 0.5% in the narrower. In one more it ended in another electronic state, and was 55% higher. A barrier that rests on an extended curve is rough. Searching 61 defects again, with three times the random moves, found a lower state at 7 of their 183 stable charges (4%).", "definitions": "Q is the mass-weighted distance along the straight line from the higher charge's minimum (x = 0) to the lower's (x = 1). A charge's relaxation energy is its energy at the other's structure above its own minimum. Its phonon energy is from the cell's curvature along Q about that minimum, and its Huang–Rhys factor counts the phonons in its relaxation. A barrier on the curves is the least classical energy at which the two states meet, with the carrier at its band's edge. Tunnelling or a crossing off the line can make a real activation energy far lower, and a repulsive centre's field adds to it. Marcus's is (released − λ)²/4λ, for the mean relaxation energy λ, where the two are within twofold. A capture is inverted if it releases more than the final charge's relaxation energy. Light's energies are vertical ones, between the level and that band's edge. They're given where they lie in the gap and both charges keep the carrier on the defect, and don't show that it glows. A width is at half height, for a Gaussian. It takes one vibration along the line for all those in the cell, and so is narrower than they would give wherever soft and stiff ones both take part. A cross-section is for direct capture by many phonons alone, into one final structure, and is the coefficient over √(3kT/m), with the density-of-states mass. It leaves out capture through excited or hydrogen-like states, other vibrations, Auger capture and light, so a real one can be far larger. The carrier is taken to be in its band, though many oxides trap holes by themselves. A host's atom between the sites, with an empty site beside it, has sometimes just swung aside by about 1 Å, with its bonds whole. A small v is a vacancy.", "notes_with_values_in_HSE06_unless_they_name_another_method": ["Some of these results are doubtful; see the notes after them."], "band_gap_eV": {"HSE06": 5.59, "DD-r²SCAN": 6.65, "HISS": 6.62, "r²SCAN": 4.91}, "level_above_valence_band_eV": {"HSE06": 5.54, "DD-r²SCAN": 6.08, "HISS": 6.18, "r²SCAN": 4.84}, "distance_between_the_minima_u½Å": {"HSE06": 1.81, "DD-r²SCAN": 2.01, "HISS": 2.05, "r²SCAN": 1.82}, "longest_move_of_an_atom_Å": {"HSE06": 0.28, "DD-r²SCAN": 0.32, "HISS": 0.32, "r²SCAN": 0.29}, "part_of_each_relaxation_energy_from_ions_beyond_the_cell_eV": 0.2, "states": [{"charge": 0, "net_spin_μB": 0, "structure_in_HSE06": "One Ge lies on a 4-fold site of Al, with 1 H at 1.72 Å and 4 N at 1.89 to 1.98 Å. One H lies between the sites, with 1 Ge at 1.72 Å and 2 Al at 1.80 Å. Those two atoms are 1.72 Å apart.", "relaxation_energy_eV": {"HSE06": 1.45, "DD-r²SCAN": 1.62, "HISS": 1.68, "r²SCAN": 1.41}, "phonon_energy_meV": {"HSE06": 65, "DD-r²SCAN": 64, "HISS": 65, "r²SCAN": 64}, "Huang_Rhys_factor": {"HSE06": 21.0, "DD-r²SCAN": 24.0, "HISS": 25.0, "r²SCAN": 21.0}}, {"charge": -1, "net_spin_μB": 1, "structure_in_HSE06": "One Ge lies on a 4-fold site of Al, with 1 H at 1.66 Å and 4 N at 2.01 to 2.30 Å. One H lies between the sites, with 1 Ge at 1.66 Å and 2 Al at 1.85 Å. Those two atoms are 1.66 Å apart.", "relaxation_is_a_rough_one_from_an_extended_curve_in": "HSE06, DD-r²SCAN, HISS and r²SCAN", "relaxation_energy_eV": {"HSE06": 0.97, "DD-r²SCAN": 1.21, "HISS": 1.23, "r²SCAN": 1.12}, "phonon_energy_meV": {"HSE06": 47, "DD-r²SCAN": 47, "HISS": 47, "r²SCAN": 47}, "Huang_Rhys_factor": {"HSE06": 18.0, "DD-r²SCAN": 23.0, "HISS": 24.0, "r²SCAN": 21.0}}], "electron_capture": {"reaction": "Ge_Al–H_i(0) + e⁻ → Ge_Al–H_i(-1)", "centre": "neutral", "energy_released_eV": {"HSE06": 0.05, "DD-r²SCAN": 0.57, "HISS": 0.43, "r²SCAN": 0.07}, "barrier_rests_on_an_extended_curve_in": "DD-r²SCAN and r²SCAN", "Marcus's_barrier_eV": {"HSE06": 0.28, "DD-r²SCAN": 0.13, "HISS": 0.18, "r²SCAN": 0.28}, "absorbed_light_that_frees_the_carrier_eV": {"HSE06": 1.5, "DD-r²SCAN": 2.18, "HISS": 2.12, "r²SCAN": 1.47}, "direct_multiphonon_cross_section_at_300_K_cm²": {"HSE06": 4.4e-18, "DD-r²SCAN": 4.3e-15, "HISS": 4.3e-16, "r²SCAN": 4.7e-18}, "its_range_among_the_hybrids_in_decades": 3.0, "in_HSE06": {"coupling_eV_per_u½Å": 0.2, "coupling_taken_at": "Ge_Al–H_i(-1)", "Sommerfeld_factor_at_300_K": 1.0, "coefficient_at_300_K_cm³_per_s": 9.4e-11, "cross_section_cm²": {"150 K": 6.1e-20, "450 K": 4.8e-17}, "its_activation_energy_near_300_K_eV": 0.17}}, "hole_capture": {"reaction": "Ge_Al–H_i(-1) + h⁺ → Ge_Al–H_i(0)", "centre": "attractive", "energy_released_eV": {"HSE06": 5.54, "DD-r²SCAN": 6.08, "HISS": 6.18, "r²SCAN": 4.84}, "barrier_on_the_curves_eV": {"HSE06": "over 2.5", "DD-r²SCAN": "over 2.5", "HISS": "over 2.5", "r²SCAN": "over 2.5"}, "Marcus's_barrier_eV": {"HSE06": "over 2.5", "DD-r²SCAN": "over 2.5", "HISS": "over 2.5", "r²SCAN": "over 2.5"}, "emitted_light_eV": {"HSE06": 4.09, "DD-r²SCAN": 4.46, "HISS": 4.5, "r²SCAN": 3.43}, "its_width_at_0_K_eV": {"HSE06": 0.69, "DD-r²SCAN": 0.69, "HISS": 0.71, "r²SCAN": 0.67}, "doubts_on_the_cross_section": "In HSE06 the capture releases over three times its relaxation energy, where one vibration gives far too little, and other routes usually take over. An attractive centre often captures much faster through its hydrogen-like states.", "direct_multiphonon_cross_section_at_300_K_cm²": {"HSE06": "under 1e-24", "DD-r²SCAN": "under 1e-24", "HISS": "under 1e-24", "r²SCAN": "under 1e-24"}, "in_HSE06": {"coupling_eV_per_u½Å": 0.0099, "coupling_taken_at": "Ge_Al–H_i(-1)", "Sommerfeld_factor_at_300_K": 16.0}}, "agreement_between_methods": {"the_level_lies": {"in the gap's upper half": "HSE06, DD-r²SCAN, HISS and r²SCAN"}, "the_lower_barrier_on_the_curves_is": {"the electron's": "HSE06, DD-r²SCAN, HISS and r²SCAN"}, "the_electron's_capture_is": {"not inverted": "HSE06, DD-r²SCAN, HISS and r²SCAN"}, "the_hole's_capture_is": {"inverted": "HSE06, DD-r²SCAN, HISS and r²SCAN"}, "range_of_λ_among_the_hybrids_as_percent_of_its_mean": 18}, "atoms_in_HSE06": {"orbital_that_takes_the_carrier": "By Löwdin's projections at x = 0.5 and one k-point, which can make like atoms differ, it has 32% on Ge1 (mostly s), 11% on N4 (mostly p), 10% on N3 (mostly p), 8% on N1 (mostly p) and 7% on N2 (mostly p), and 7% on the half of the atoms that is furthest from the defect.", "bonds_and_near_distances_that_change_most_Å_from_0_to_-1": ["N4–Ge1 1.979 → 2.303", "N3–Ge1 1.910 → 2.100", "N1–Ge1 1.893 → 2.012", "N2–Ge1 1.894 → 2.007", "Al3–N4 1.925 → 1.838", "Al4–N4 1.916 → 1.835"], "columns": "atom | place at x = 0, in Å from the defect's middle | move to x = 1, in Å | moments at x = 0 and 1, in μB | Bader charges likewise", "nearest_atoms": ["Ge1 | -0.70 0.41 -0.29 | 0.03 -0.02 0.03 | 0.00 0.28 | 2.11 1.50", "H1 | 0.70 -0.41 0.29 | -0.02 0.01 0.02 | 0.00 0.00 | -0.73 -0.69", "Al1 | 0.73 -2.10 -0.30 | 0.00 -0.03 -0.01 | 0.00 0.01 | 2.49 2.49", "Al2 | 2.19 0.42 -0.30 | 0.02 0.02 0.00 | 0.00 0.01 | 2.49 2.49", "N1 | -0.92 -1.33 -1.00 | 0.04 -0.12 -0.04 | 0.00 0.10 | -2.21 -2.25", "N2 | 0.70 1.47 -1.00 | 0.12 0.03 -0.03 | 0.00 0.09 | -2.21 -2.25", "N3 | -0.88 0.51 1.61 | 0.03 -0.02 0.22 | 0.00 0.13 | -2.22 -2.26", "N4 | -2.33 1.35 -0.90 | -0.22 0.13 -0.10 | 0.00 0.15 | -2.25 -2.29", "N5 | 2.29 0.50 1.61 | 0.01 0.00 0.00 | 0.00 0.00 | -2.47 -2.47", "N6 | 0.71 -2.23 1.62 | 0.00 -0.01 0.00 | 0.00 0.00 | -2.47 -2.47", "N7 | 2.33 -1.34 -0.99 | -0.01 0.00 0.01 | 0.00 0.00 | -2.47 -2.47", "Al3 | -2.38 1.37 -2.82 | -0.04 0.02 -0.01 | 0.00 0.02 | 2.48 2.48", "Al4 | -3.94 0.47 -0.33 | -0.02 0.03 -0.01 | 0.00 0.01 | 2.48 2.48"]}, "curves_in_HSE06": {"columns": "x | Q in u½Å | the cell's energy in eV above its own minimum, of Ge_Al–H_i(0) | of Ge_Al–H_i(-1). Brackets mark a point that the curve leaves out, as one charge's electrons are changing their state there or before it, and a dash one that wasn't obtained.", "points": ["-1.04 | -1.88 | 2.645 | –", "-0.80 | -1.45 | 1.438 | –", "-0.56 | -1.01 | 0.633 | (1.447)", "-0.31 | -0.56 | 0.175 | (0.976)", "0.00 | 0.00 | 0.000 | (0.670)", "0.25 | 0.45 | 0.097 | 0.437", "0.50 | 0.91 | 0.358 | 0.211", "0.75 | 1.36 | 0.751 | 0.055", "1.00 | 1.81 | 1.249 | 0.000", "1.40 | 2.55 | 2.221 | 0.141", "1.83 | 3.33 | 3.439 | 0.585", "2.31 | 4.19 | 4.941 | 1.377", "2.84 | 5.16 | 6.767 | 2.575"]}, "host_crystal": {"primitive_cell_Å": ["3.1071 0.0000 0.0000", "-1.5536 2.6908 0.0000", "0.0000 0.0000 4.9789"], "supercell_matrix": [[-4, 0, 0], [1, -2, 2], [2, 5, 0]], "nearest_image_Å": 12.4, "means_over_directions_in_r²SCAN": {"optical_permittivity": 4.24, "static_permittivity": 8.23, "mean_longitudinal_optical_phonon_meV": 113}, "masses_of_one_band_and_valley_in_HSE06": {"electron": {"density_of_states": 0.3, "harmonic_mean": 0.3}, "hole": {"density_of_states": 1.6, "harmonic_mean": 0.64}}}, "notes_on_the_results": {"notes_with_values_in_HSE06_unless_they_name_another_method": ["Ge_Al–H_i(-1) is never the lowest charge (a negative U), by at least 0.44 eV: 0 and -2 are equal at 5.10 eV from the valence band's edge."]}, "run_times": ["HSE06 relaxation and search for lower electronic states in our DFT code, 3 runs (161 atoms): 17 to 26 s each on one H100.", "HSE06 in our DFT code: both charges' relaxations, the points of both curves, and the searches for lower electronic states (161 atoms): 115 s on one H100.", "HSE06 relaxation of the perfect supercell, and band edges in the primitive cell, in our DFT code (160 atoms): 16 s on one H200.", "HSE06 electron–phonon couplings with the band edges in our DFT code (161 atoms): 109 s on one H100.", "DD-r²SCAN in our DFT code: both charges' relaxations, the points of both curves, and the searches for lower electronic states (161 atoms): 137 s on one H100.", "DD-r²SCAN relaxation of the perfect supercell, and band edges in the primitive cell, in our DFT code (160 atoms): 17 s on one H200.", "HISS in our DFT code: both charges' relaxations, the points of both curves, and the searches for lower electronic states (161 atoms): 229 s on one H100.", "HISS relaxation of the perfect supercell, and band edges in the primitive cell, in our DFT code (160 atoms): 34 s on one H200.", "r²SCAN in our DFT code: both charges' relaxations, the points of both curves, and the searches for lower electronic states (161 atoms): 484 s on 32 vCPUs (AMD EPYC 9755).", "r²SCAN relaxation of the perfect supercell, and band edges in the primitive cell, in our DFT code (160 atoms): 12 s on one H200."]}